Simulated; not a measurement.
{"title": "Selective deposition: MoCl₅ [molybdenum pentachloride] on a layer of the inhibitor Hacac [acetylacetone (enol)] on amorphous Ta₂O₅ with 4.7 OH per nm²", "layer": {"each_molecule_binds_by": "Hacac + OH* → C₅H₇O₂* + H₂O", "note": "The layer is taken as given here, whether or not it would form and last at a process's temperature."}, "notation": "A star marks what is bound to the surface, and an inhibitor's group is written as its formula in square brackets.", "series": [{"series": "Selective deposition: MoCl₅ [molybdenum pentachloride] on a layer of Hacac [acetylacetone (enol)] on each surface", "what_changes": "the surface"}, {"series": "Selective deposition: each precursor on a layer of Hacac [acetylacetone (enol)] on amorphous Ta₂O₅ with 4.7 OH per nm²", "what_changes": "the precursor"}, {"series": "Selective deposition: MoCl₅ [molybdenum pentachloride] on a layer of each inhibitor on amorphous Ta₂O₅ with 4.7 OH per nm²", "what_changes": "the inhibitor"}], "method": {"slab": "The slab was cut from a glass that the learned potential PET-MAD-S 1.6 quenched from the melt, and that r²SCAN+rVV10 relaxed to zero stress. Its lower part is held, and carries three split water molecules. That potential placed the water, and annealed the slab, and r²SCAN+rVV10 then chose among several forms. Learned potentials proposed the layer's packing. For this record DFT relaxed all but the 49 held atoms of the slab's 150 (Ta₂₄C₂₀H₃₆O₇₀), in a periodic cell of 11.13 by 11.42 Å at 92° (1.27 nm²) that is 30 Å high. Those atoms and that height are the full layer's.", "dft": "Plane-wave PAW DFT, with a cutoff of 540 eV (around which the plane waves fade out), the Γ point alone, Gaussian smearing of 0.01 eV and a dipole correction. Each gas is one molecule in a box, at the same cutoff. Structures were converged on r²SCAN+rVV10's own forces, to 0.05 eV/Å, or at worst 0.1, unless a doubt says otherwise, by our optimiser, in which a learned potential only chooses the next point. Each energy is then a single point with a search for lower electronic states, magnetic ones included. The values in HSE06-D3(BJ), optB88-vdW and rev-vdW-DF2 are such single points on r²SCAN+rVV10's structures, and not those methods' own minima or saddles.", "search": "The structures were proposed by the potential PET-MAD (PET-MAD-S 1.6, learned from r²SCAN without spin), with D3(BJ) added. For binding, the whole precursor was dropped on the layer from up to 32 starts, and the lowest were briefly annealed with the layer. A reaction's own start counts as bound too, unless the potential's way in to it has a hump that would hinder it. A lower start behind such a hump is noted, or listed as a reaction if it binds by over 1.8 eV. Each search's energies count from the lowest, in DFT, of a few forms of the layer alone, among them any lower one that it had itself made. These reactions were searched, unless a note says otherwise: the sort that is fastest on the clean face and up to two others, at the roomiest places that the layer leaves, and the likeliest of a few sorts of attack on the inhibitor. For each, the precursor was lowered into the layer from up to 32 starts, held with its bonds half made, and annealed. The lowest structures were climbed to saddles, or scanned along those bonds. Where the top was low, the precursor was also drawn back out by stages, to look for a higher point on its way in. DFT then converged the best path's top and its products, but didn't follow the path between them. A saddle has a negative curvature in DFT along the reacting bonds, and may have soft unstable motions besides. Where none was reached, the top is a structure that springs held, without the springs' energy, which can lie above or below the true saddle. Where the way in has a top too, the values are for the one whose free energy at 500 K is estimated to be higher, and each rate takes whichever is higher by its own method and temperature. A second learned potential also annealed some of the best structures, and its structure is used where DFT found that clearly lower. A lower pose or path, or another reaction altogether, may exist.", "warnings": "The optimiser's points go through the program's interface for dynamics, which can warn of a trajectory's energy whenever the search jumps to an unrelated structure. A real change of electronic state at a given structure shows against its single point, and is then listed as a doubt.", "states": "All of these are r²SCAN+rVV10's, unless a key names another method. An atom's number is its place in the cell, and a bonded neighbour is any atom within about 1.3 times the sum of the covalent radii, which at a saddle can be a mere contact. Energies count from the surface before the step, with any arriving gas far away. Atoms' moments are Hirshfeld's. A slab's gap and edges are those of the whole thin slab at its k-points, surface states and underside included, so they aren't the material's own. The dipole is the whole cell's, and is positive where its positive end is on top. The room above a site is the mean distance to the inhibitors' nearest heavy atom from points 1.5, 3 and 4.5 Å above it, each counted up to 6 Å. Positions are those of the precursor and the atoms that hold it, with the vacuum along +z.", "rates": "Rates are by transition-state theory, from each named method's energies on r²SCAN+rVV10's structures, with a value for each temperature. The spread is the range of the methods' logarithms. rev-vdW-DF2 and optB88-vdW are close kin, so their agreement shows little. Gases are ideal, with their translation, rigid rotation, symmetry number and spin. Calculated vibrations are r²SCAN+rVV10's harmonic ones, of the whole molecule and of the surface's light atoms that it engages. A small imaginary one counts as real, and any under 50 cm⁻¹ is raised to that. Vibrations from the clean face are r²SCAN+rVV10's harmonic ones for the same sort of state without the inhibitor, so they leave out any entropy that crowding takes. Estimated vibrations come from a rule of ours, which turns a gas's rigid motions into soft vibrations and is fitted to calculated ones, so their prefactors are only typical ones. On 919 calculated states, most of them outside that fit, it misses the free energy's thermal part by 12% on average (about 13-fold in a rate at 280 °C), and by far more with bulky ligands, so it's shifted to match a like calculated state where there is one. Every site is taken to cover 0.2 nm², to match the calculated one, to ignore its neighbours and to trap each molecule that strikes it while it's empty. Desorption follows from that by detailed balance. “At once” marks a constant over kT/h, about 10¹³ s⁻¹, where this theory fails and no spread is given. A reaction's rate is how fast an unreacted site is converted for good, if that were its only reaction. A product can fall back until its by-product leaves, or until a further step uses it up, which is assumed to take a second. Only the time that a site spends unreacted is counted, so a rate can exceed that step's. The rate includes the wait for a molecule, so it can't exceed the collisions, and methods that all reach that limit may still differ on the barrier. Tunnelling, other conformers and a weakly bound molecule's free gliding are left out, so the spread isn't the whole error. These are single steps on an ideal face, and not rates of growth."}, "known_errors": ["This method's transition states missed our check against measurements: r²SCAN+rVV10 put 18 of 19, mostly of small molecules on silicon and metals, lower against the gas than experiments do, and was off by 0.38 eV on average (76% of their mean size, or 3.7 decades in a rate at 250 °C), and rev-vdW-DF2 by 0.30 eV (59%). A second check judged r²SCAN+rVV10's mean errors by pass marks that we fixed beforehand. Its measurements are mostly of small molecules, and its desorptions mostly of weakly bound ones, near 200 K. The 55 free-energy barriers to desorption from metals were 22% off, mostly too high, which passes, but is no better than guessing one value for all (rev-vdW-DF2 was 30% off, mostly too low, and misses). Without Au and Ag r²SCAN+rVV10's error is 32%, which would miss. The 31 on bare oxides and graphite were 18% off, which passes (rev-vdW-DF2 was 29% off, and misses). The 20 prefactors of desorption were 1.5 decades off, mostly too high, which only just passes, but is no better than guessing one value for all. The 16 free-energy barriers to a first reaction on metals were 26% off, mostly too low, which misses (rev-vdW-DF2 was 26% off, mostly too low, and misses). The 14 free-energy barriers to a layer's decomposition on metals were 51% off, mostly too high, which misses, and is no better than guessing one value for all (rev-vdW-DF2 was 50% off, and misses). The worst was four times too high, in a perfect layer that left its fragments no free site, and 3 more layers gave no value. The 10 chances that a precursor reacts at a collision were 4.2 decades off, too high in 8, which misses, and is no better than guessing one value for all (rev-vdW-DF2 was 4.0 decades off, too high in 8, and misses). About half of those references are our estimates from the dose that saturates a face, whereas the calculation is for its best site. The 12 chances that H₂ or CH₄ reacts at a collision with a metal were 1.6 decades off, too high in 12, which passes (rev-vdW-DF2 was 1.0 decades off, too high in 10, and passes). The 43 full layers' densities were 27% off, which misses. On metals the outcome was right for 42 of 43 molecules that react on heating, and 18 of 27 that leave whole, which misses. Another 5 of its slowest cases hadn't ended. No rate was checked for a precursor of Mo, Ru or Hf, on a native oxide, or for any precursor on a layer.", "The layer is one packing in a small periodic cell, on an ideal slab, and a missing molecule repeats in every cell. A real layer has a range of gaps, and boundaries and dirt, and can spread aside to make room. A co-reactant can also change it, as by hydrolysing a silane's remaining ligands. So these numbers don't say whether a real film grows. No barrier in a layer has been checked against a measurement.", "Forty cases on layers were searched again, from another seed and with twice the effort. In r²SCAN+rVV10, 76 bound states moved by 0.06 eV on average (5% of the binding), and three were lower by 0.2 to 0.9 eV. 126 reactions' tops moved by 0.15 eV (13% of their mean distance from the gas's level): 12 were lower by 0.2 to 1.3 eV, and 14 higher by 0.2 to 1.0. So the fastest rate at 250 °C moved over a hundredfold on 17 of 75 faces. Both searches share their potentials and their rules for sites, and can miss the same path.", "Outside the rates, energies are electronic ones, extrapolated to no smearing, with no zero-point, thermal or entropy terms and no spin–orbit coupling. They hold for this slab and coverage, and the slab's size wasn't varied for this case.", "These are calculated steps on ideal slabs, and no forecast of whether or where a film grows, even where the methods agree. A rule that we built on such steps called 22 of 50 published cases of selective deposition rightly (44%), where always saying “no selectivity” gets 25.", "The Ta₂O₅ slab isn't in its lowest form. The values here count from the slab as it was prepared, unless they say otherwise."], "doubts": ["This is one patch of 1.3 nm² of one glass, whose sites differ from each other and from other patches'."], "on_the_full_layer": {"the_layer_alone": {"room_above_the_roomiest_site_Å": 3.3, "gap_eV": {"r²SCAN+rVV10": 2.65, "HSE06-D3(BJ)": 3.47}, "band_edges_from_the_vacuum_eV": {"r²SCAN+rVV10": {"highest_filled": -5.22, "lowest_empty": -2.57}, "HSE06-D3(BJ)": {"highest_filled": -5.68, "lowest_empty": -2.21}}, "dipole_e_Å": 0.88}, "binding": {"value": {"quantity": "adsorption energy of the whole precursor, which is negative where it binds", "eV": {"r²SCAN+rVV10": -1.09, "HSE06-D3(BJ)": -1.11, "optB88-vdW": -1.17, "rev-vdW-DF2": -0.86}, "agreement": "The slab's 4 methods with dispersion agree on the sign, and span 0.31 eV, or 28% of r²SCAN+rVV10's value."}, "held_by": "bonding of its Mo to the face's O", "shortest_distances_Å": {"its Mo to the face's O": 2.19}, "height_of_its_Mo_above_the_undisturbed_layer's_highest_heavy_atom_Å": -1.4, "bader_charge_of_the_bound_molecule_e": -0.19}, "reactions": [{"sort": "scission of its Mo–Cl bond", "equation": "MoCl₅ → MoCl₄* + Cl*"}, {"sort": "exchange of its Cl with the face's O–H", "equation": "O–H* + MoCl₅ → O–MoCl₄* + HCl"}, {"sort": "an attack at the O that anchors the inhibitor, with a ligand going to the face's Ta", "equation": "[C₅H₇O₂]* + MoCl₅ → Cl* + [C₅H₇O₂]MoCl₄*"}], "rates": {"celsius": [250, 400, 550], "gas_pressure_Pa": 10, "log10_collisions_with_a_site_per_second": [4.1, 4.1, 4.0], "the_whole_molecule": {"vibrations": "estimated", "entropy_of_adsorption_J_per_mol_K_at_400_C_and_1_bar": -181, "desorption": {"log10_prefactor_per_second_at_400_C": 17.4, "arrhenius_activation_energy_eV_at_400_C": {"r²SCAN+rVV10": 0.96, "rev-vdW-DF2": 0.72, "optB88-vdW": 1.04, "HSE06-D3(BJ)": 0.97}, "log10_rate_constant_per_second": {"r²SCAN+rVV10": [8.1, 10.2, 11.5], "rev-vdW-DF2": [10.3, 11.9, 12.9], "optB88-vdW": [7.3, 9.6, 11.0], "HSE06-D3(BJ)": [7.9, 10.1, 11.4], "spread": [3.0, 2.3, 1.9]}}, "log10_share_of_sites_taken_if_it_did_not_react": {"r²SCAN+rVV10": [-3.9, -6.1, -7.4], "rev-vdW-DF2": [-6.2, -7.8, -8.9], "optB88-vdW": [-3.2, -5.5, -6.9], "HSE06-D3(BJ)": [-3.8, -6.0, -7.3], "spread": [3.0, 2.3, 2.0]}}, "reactions": [{"equation": "MoCl₅ → MoCl₄* + Cl*"}, {"equation": "O–H* + MoCl₅ → O–MoCl₄* + HCl"}, {"equation": "[C₅H₇O₂]* + MoCl₅ → Cl* + [C₅H₇O₂]MoCl₄*, where the inhibitor's group is in square brackets", "note": "By r²SCAN+rVV10 at 250 °C its product mostly falls back, so its rate rests on the assumed further step, and would be higher if that is quicker.", "vibrations": "estimated", "over_its_transition_state_from_the_bound_molecule": {"log10_prefactor_per_second_at_400_C": 13.2, "log10_rate_constant_per_second": {"r²SCAN+rVV10": [-1.5, 1.8, 3.9], "rev-vdW-DF2": [-1.0, 2.2, 4.2], "optB88-vdW": [-1.3, 1.9, 4.0], "HSE06-D3(BJ)": [-1.3, 1.9, 4.0], "spread": [0.5, 0.4, 0.3]}}, "log10_rate_per_site_per_second_if_it_were_the_only_reaction": {"r²SCAN+rVV10": [-9.0, -10.0, -10.6], "rev-vdW-DF2": [-9.9, -10.7, -11.2], "optB88-vdW": [-7.4, -8.8, -9.6], "HSE06-D3(BJ)": [-8.2, -9.4, -10.1], "spread": [2.5, 1.9, 1.6]}}]}}, "on_the_layer_with_one_molecule_missing": {"the_layer_alone": {"room_above_the_roomiest_site_Å": 3.4, "gap_eV": {"r²SCAN+rVV10": 2.8, "HSE06-D3(BJ)": 3.6}, "band_edges_from_the_vacuum_eV": {"r²SCAN+rVV10": {"highest_filled": -5.42, "lowest_empty": -2.61}, "HSE06-D3(BJ)": {"highest_filled": -5.86, "lowest_empty": -2.26}}, "dipole_e_Å": 0.84}, "binding": {"value": {"quantity": "adsorption energy of the whole precursor, which is negative where it binds", "eV": {"r²SCAN+rVV10": -1.43, "HSE06-D3(BJ)": -1.55, "optB88-vdW": -1.54, "rev-vdW-DF2": -1.24}, "agreement": "The slab's 4 methods with dispersion agree on the sign, and span 0.31 eV, or 22% of r²SCAN+rVV10's value."}, "held_by": "bonding of its Mo to the face's O and hydrogen bonding of its Cl to the face's H", "shortest_distances_Å": {"its Cl to the face's H": 2.46, "its Mo to the face's O": 2.14}, "height_of_its_Mo_above_the_undisturbed_layer's_highest_heavy_atom_Å": -1.8, "bader_charge_of_the_bound_molecule_e": -0.18}, "reactions": [{"sort": "scission of its Mo–Cl bond", "equation": "MoCl₅ → MoCl₄* + Cl*"}, {"sort": "exchange of its Cl with the face's O–H", "equation": "O–H* + MoCl₅ → O–MoCl₄* + HCl"}, {"sort": "an attack at the O that anchors the inhibitor, with a ligand going to the face's Ta", "equation": "[C₅H₇O₂]* + MoCl₅ → Cl* + [C₅H₇O₂]MoCl₄*"}], "rates": {"celsius": [250, 400, 550], "gas_pressure_Pa": 10, "log10_collisions_with_a_site_per_second": [4.1, 4.1, 4.0], "the_whole_molecule": {"vibrations": "estimated", "entropy_of_adsorption_J_per_mol_K_at_400_C_and_1_bar": -180, "desorption": {"log10_prefactor_per_second_at_400_C": 17.3, "arrhenius_activation_energy_eV_at_400_C": {"r²SCAN+rVV10": 1.41, "rev-vdW-DF2": 1.21, "optB88-vdW": 1.52, "HSE06-D3(BJ)": 1.53}, "log10_rate_constant_per_second": {"r²SCAN+rVV10": [3.7, 6.7, 8.6], "rev-vdW-DF2": [5.6, 8.2, 9.8], "optB88-vdW": [2.6, 5.9, 8.0], "HSE06-D3(BJ)": [2.5, 5.8, 7.9], "spread": [3.1, 2.4, 1.9]}}, "log10_share_of_sites_taken_if_it_did_not_react": {"r²SCAN+rVV10": [-0.1, -2.7, -4.6], "rev-vdW-DF2": [-1.4, -4.1, -5.8], "optB88-vdW": [0.0, -1.8, -3.9], "HSE06-D3(BJ)": [0.0, -1.7, -3.8], "spread": [1.4, 2.4, 2.0]}}, "reactions": [{"equation": "MoCl₅ → MoCl₄* + Cl*"}, {"equation": "O–H* + MoCl₅ → O–MoCl₄* + HCl"}, {"equation": "[C₅H₇O₂]* + MoCl₅ → Cl* + [C₅H₇O₂]MoCl₄*, where the inhibitor's group is in square brackets", "note": "By r²SCAN+rVV10 at 250 °C its product mostly falls back, so its rate rests on the assumed further step, and would be higher if that is quicker.", "vibrations": "estimated", "over_its_transition_state_from_the_bound_molecule": {"log10_prefactor_per_second_at_400_C": 13.2, "log10_rate_constant_per_second": {"r²SCAN+rVV10": [-0.8, 2.3, 4.3], "rev-vdW-DF2": [-1.0, 2.1, 4.2], "optB88-vdW": [-0.9, 2.2, 4.2], "HSE06-D3(BJ)": [-1.2, 2.0, 4.1], "spread": [0.4, 0.3, 0.2]}}, "log10_rate_per_site_per_second_if_it_were_the_only_reaction": {"r²SCAN+rVV10": [-6.2, -7.4, -8.5], "rev-vdW-DF2": [-7.2, -8.6, -9.5], "optB88-vdW": [-5.9, -6.4, -7.7], "HSE06-D3(BJ)": [-6.2, -6.5, -7.8], "spread": [1.3, 2.2, 1.8]}}]}}, "run_times": ["annealing of the layer with the learned potential PET-MAD and D3(BJ), 2 runs (138 to 150 atoms): 653 to 1,023 s each on 16 vCPUs (AMD EPYC).", "search for the precursor's poses on the layer with the learned potential PET-MAD and D3(BJ), 2 runs (144 to 156 atoms): 1,097 to 1,129 s each on 16 vCPUs (AMD EPYC).", "search for the precursor's reaction in the layer with the learned potential PET-MAD and D3(BJ), 6 runs (144 to 156 atoms): 1,933 to 2,408 s each on 16 vCPUs (AMD EPYC, Intel Xeon).", "r²SCAN+rVV10 relaxation of a molecule in the DFT code, with the learned potential PET-MAD choosing the steps, 2 runs (2 to 6 atoms): 15 to 104 s each on 8 vCPUs (AMD EPYC).", "r²SCAN+rVV10 single point of a molecule in the DFT code, with a search for lower electronic states, 2 runs (2 to 6 atoms): 16 to 59 s each on 8 vCPUs (AMD EPYC).", "r²SCAN+rVV10 relaxation, with the learned potential PET-MAD choosing the steps, 23 runs (138 to 156 atoms): 42 to 1,520 s each on 16 vCPUs (AMD EPYC, Intel Xeon).", "anneals by molecular dynamics, and relaxations with a learned potential, and not DFT, 11 runs (144 to 156 atoms): 119 to 178 s each on one shared H100.", "r²SCAN+rVV10 single point, with a search for lower electronic states, 20 runs (138 to 156 atoms): 120 to 1,025 s each on 16 vCPUs (AMD EPYC, Intel Xeon).", "r²SCAN+rVV10 search for a saddle in the DFT code, with the learned potential PET-MAD choosing the steps, 8 runs (144 to 156 atoms): 831 to 1,608 s each on 16 vCPUs (AMD EPYC, Intel Xeon).", "rev-vdW-DF2 single point, with a search for lower electronic states, 4 runs (138 to 150 atoms): 89 to 521 s each on 16 vCPUs (AMD EPYC, Intel Xeon).", "optB88-vdW single point, with a search for lower electronic states, 4 runs (138 to 150 atoms): 81 to 265 s each on 16 vCPUs (AMD EPYC, Intel Xeon).", "HSE06-D3(BJ) single point, with a search for lower electronic states, 2 runs (138 to 150 atoms): 19 to 26 s each on one H200.", "rev-vdW-DF2 single point of a molecule in the DFT code, with a search for lower electronic states, 2 runs (2 to 6 atoms): 15 to 35 s each on 8 vCPUs (AMD EPYC).", "optB88-vdW single point of a molecule in the DFT code, with a search for lower electronic states, 2 runs (2 to 6 atoms): 11 to 36 s each on 8 vCPUs (AMD EPYC).", "HSE06-D3(BJ) single point of a molecule in the DFT code, with a search for lower electronic states (6 atoms): 16 s on one H200.", "HSE06-D3(BJ) single point of a molecule in the DFT code, with a search for lower electronic states (2 atoms): 14 s on 8 vCPUs (AMD EPYC).", "rev-vdW-DF2 single points on 8 structures in the DFT code, with a search for lower electronic states, 2 runs (144 to 156 atoms): 2,163 to 3,031 s each on 16 vCPUs (Intel Xeon).", "optB88-vdW single points on 8 structures in the DFT code, with a search for lower electronic states, 2 runs (144 to 156 atoms): 2,262 to 3,944 s each on 16 vCPUs (AMD EPYC, Intel Xeon).", "HSE06-D3(BJ) single points on 8 structures in the DFT code, with a search for lower electronic states (156 atoms): 207 s on one H100.", "HSE06-D3(BJ) single point, with a search for lower electronic states, 2 runs (138 atoms): 22 to 26 s each on one H100.", "HSE06-D3(BJ) single points on 8 structures in the DFT code, with a search for lower electronic states (144 atoms): 5,741 s on 16 vCPUs (Intel Xeon).", "r²SCAN+rVV10 force constants by finite differences in the DFT code, 2 runs (138 to 144 atoms): 530 to 2,265 s each on 16 vCPUs (Intel Xeon).", "r²SCAN+rVV10 force constants by finite differences in the DFT code (6 atoms): 446 s on 8 vCPUs (AMD EPYC)."]}